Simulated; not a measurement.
{"material": "RuGa", "structure_type": "space group Pm-3m", "space_group": "Pm-3m (221)", "method": "Plane-wave PAW DFT, on a perfect, fully ordered crystal. r²SCAN, PBEsol and RPBE each relaxed it at 0 K within its space group, and searched its primitive cell for a lower electronic or magnetic state. Each keeps its own lattice. The main method is r²SCAN, whose lattice and moments any further method takes, with no such search. Spin–orbit coupling is left out unless it's named. Each film or square line is a flawless single crystal at 295 K, with the bulk's bands, and with walls that are assumed to scatter every electron diffusely. Grain boundaries, liners, surface states and confinement are left out, so the narrowest widths only show that model's limit. It's solved in the relaxation-time approximation, in which each state takes the transport time of the nearest patch of the Fermi surface in the bulk's full Boltzmann solution for scattering by phonons. A mean is over 192 evenly spread orientations, as for long grains in series.", "lab_check": "This model passed its lab check on elemental metals' films. With diffuse faces the main method differed from 16 measured rises in resistivity of thin single-crystal films, of 6 elemental metals and nearly all from one laboratory, by 39% on average (12 too low), where our limit for passing is 50%, and gave about half of the one magnet's. It differed from 12 less certain values by a factor of 1.5 on average. An earlier study of this model missed a stricter limit on more films. Lines are unchecked. No compound has a firm check.", "conventional_cell_by_method": {"r²SCAN": {"a_A": 2.9985}, "PBEsol": {"a_A": 2.9902}, "RPBE": {"a_A": 3.0482}}, "primitive_cell_in_r²SCAN": {"vectors_A": [[2.9985, 0.0, 0.0], [0.0, 2.9985, 0.0], [0.0, 0.0, 2.9985]], "fractional_sites": [["Ru", 0.0, 0.0, 0.0], ["Ga", 0.5, 0.5, 0.5]]}, "largest_difference_from_a_fuller_solution_on_the_Cartesian_axes_at_5_to_20_nm_percent": {"r²SCAN": 0.2, "PBEsol": 0.2, "RPBE": 0.1, "r²SCAN with spin–orbit coupling": 0.2}, "widths_nm": [2, 3, 4, 5, 7, 10, 15, 20, 30, 50], "mean_resistivity_uohm_cm": {"r²SCAN": {"bulk": 10.3, "film": [24.1, 19.8, 17.5, 16.1, 14.4, 13.1, 12.1, 11.6, 11.1, 10.8], "line": [39.6, 29.9, 24.9, 21.9, 18.5, 15.9, 13.9, 12.9, 12.0, 11.3]}, "PBEsol": {"bulk": 10.8, "film": [24.5, 20.2, 18.0, 16.5, 14.9, 13.6, 12.6, 12.1, 11.6, 11.3], "line": [39.7, 30.1, 25.2, 22.3, 18.9, 16.3, 14.4, 13.4, 12.5, 11.8]}, "RPBE": {"bulk": 13.2, "film": [27.7, 23.2, 20.7, 19.2, 17.4, 16.1, 15.0, 14.5, 14.1, 13.7], "line": [43.4, 33.4, 28.3, 25.2, 21.6, 18.9, 16.9, 15.9, 14.9, 14.2]}, "r²SCAN with spin–orbit coupling": {"bulk": 10.6, "film": [24.7, 20.3, 18.0, 16.5, 14.8, 13.5, 12.5, 12.0, 11.5, 11.1], "line": [40.4, 30.5, 25.5, 22.5, 19.0, 16.3, 14.3, 13.3, 12.4, 11.6]}}, "least_and_most_of_the_orientations_tried_in_r²SCAN_uohm_cm": {"film": {"5 nm": [14.9, 17.3], "10 nm": [12.5, 13.7], "20 nm": [11.4, 11.9]}, "line": {"5 nm": [19.6, 23.1], "10 nm": [14.8, 16.4], "20 nm": [12.4, 13.1]}}, "by_top_face_in_r²SCAN_uohm_cm": {"(001), with the current along [100]": {"film": {"5 nm": 14.9, "10 nm": 12.5, "20 nm": 11.4}, "line": {"5 nm": 19.6, "10 nm": 14.8, "20 nm": 12.4}}, "(001), with the current at right angles to [100]": {"film": {"5 nm": 14.9, "10 nm": 12.5, "20 nm": 11.4}, "line": {"5 nm": 19.6, "10 nm": 14.8, "20 nm": 12.4}}, "(110), with the current along [001]": {"film": {"5 nm": 15.1, "10 nm": 12.6, "20 nm": 11.4}, "line": {"5 nm": 19.7, "10 nm": 14.9, "20 nm": 12.5}}, "(110), with the current at right angles to [001]": {"film": {"5 nm": 17.3, "10 nm": 13.7, "20 nm": 11.9}, "line": {"5 nm": 22.1, "10 nm": 16.0, "20 nm": 13.0}}, "(111), with the current along [10-1]": {"film": {"5 nm": 16.6, "10 nm": 13.4, "20 nm": 11.7}, "line": {"5 nm": 22.1, "10 nm": 16.0, "20 nm": 13.0}}, "(111), with the current at right angles to [10-1]": {"film": {"5 nm": 16.6, "10 nm": 13.4, "20 nm": 11.7}, "line": {"5 nm": 22.2, "10 nm": 16.0, "20 nm": 13.0}}}, "mean_resistivity_of_a_10_nm_line": {"range_across_methods_as_percent_of_their_mean": 18.0, "over_copper's_in_the_same_functional": {"r²SCAN": 1.96, "PBEsol": 2.04, "RPBE": 2.18, "r²SCAN with spin–orbit coupling": 2.01}}, "mean_resistivity_of_a_5_nm_line": {"range_across_methods_as_percent_of_their_mean": 14.0, "over_copper's_in_the_same_functional": {"r²SCAN": 1.51, "PBEsol": 1.55, "RPBE": 1.63, "r²SCAN with spin–orbit coupling": 1.55}}, "run_times": ["r²SCAN relaxation of the crystal, with a search for lower electronic states, in the DFT code (2 atoms): 27 s on 32 vCPUs (Intel Xeon).", "PBEsol relaxation of the crystal, with a search for lower electronic states, in the DFT code (2 atoms): 21 s on 32 vCPUs (Intel Xeon).", "RPBE relaxation of the crystal, with a search for lower electronic states, in the DFT code (2 atoms): 24 s on 32 vCPUs (Intel Xeon).", "r²SCAN phonons and phonon-limited resistivity, in the DFT code (2 atoms): 350 s on 32 vCPUs (Intel Xeon).", "PBEsol phonons and phonon-limited resistivity, in the DFT code (2 atoms): 109 s on 32 vCPUs (Intel Xeon).", "RPBE phonons and phonon-limited resistivity, in the DFT code (2 atoms): 80 s on 32 vCPUs (AMD EPYC).", "r²SCAN with spin–orbit coupling phonons and phonon-limited resistivity, in the DFT code (2 atoms): 327 s on 32 vCPUs (AMD EPYC)."]}